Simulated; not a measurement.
{"film": "CuAl", "face": "η₂-CuAl(001)", "precursor": "[CuI]3", "co_reactants": ["Al(CH3)3"], "about": "A calculated cycle of thermal atomic layer deposition (ALD), in growth on one face of the film itself, so it says nothing of nucleation on another material. Its values are calculated, and use a measurement only where they say so. The precursor and the process may never have been tried, and volatility wasn't calculated. * marks an adsorbed species, (g) a gas and (s) a solid. Formulas show which atoms are joined, and no multiple bonds.", "caveat": "In rev-vdW-DF2's tests of this slab with Cl, CO and an adatom, a finer k-mesh than the energies' moved an energy of adsorption by up to 0.02 eV (1.6%), a wider cell (where the site was the same) by 0.01 eV (1.1%), and more held layers by 0.05 eV (3.6%), where the percentages are of those energies' mean size. The film is taken to be this form of the crystal, though it may grow in another, or be amorphous.", "series": ["Thermal ALD on η₂-CuAl(001) with Al(CH3)3, in which the metal's precursor changes", "Thermal ALD on η₂-CuAl(001) from [CuI]3, in which the co-reactant changes", "Thermal ALD from [CuI]3 and Al(CH3)3, in which the film or its face changes"], "conditions": "[CuI]3 at 10 Pa for 2 s, then Al(CH3)3 at 100 Pa for 10 s, each followed by 5 s in vacuum. Single CuI units are in equilibrium with larger molecules, which are taken to land as such units with no barrier. Single Al(CH3)3 units are in equilibrium with larger molecules, which are taken to land as such units with no barrier.", "method": {"slab": "The slab was cut from the crystal at rev-vdW-DF2's lattice (a = 12.064, b = 4.085, c = 6.914 Å), and is 11.3 Å thick, with its lowest 70% of atoms held and Al and Cu outermost. That cell is monoclinic, with β = 124.9°. In rev-vdW-DF2 it had the lowest surface energy of 43 endings of 6 low-index faces that aren't polar, each in its smallest cell, at chemical potentials midway between those of the film's equilibria with its two neighbouring solids.", "dft": "Plane-wave PAW DFT in our DFT code. Each adsorbed fragment and each step was calculated alone on a slab about 11 to 14 Å wide. Learned potentials proposed poses and paths, and rev-vdW-DF2 gave the structures and the adsorbates' harmonic vibrations. r²SCAN+rVV10, optB88-vdW and RPBE are single points on those. optB88-vdW is close kin to rev-vdW-DF2, so their agreement shows little. RPBE has no dispersion, and can leave a molecule unbound on those structures, which acts as a false barrier to its landing, so its kinetics means little for bulky precursors.", "network": "The steps were listed by rule: the loss of each ligand, the scissions of small fragments, chosen transfers of H and of ligands, and the ways to volatile products. A step outside that list may be faster. A metal complex or silane that any of our cycles doses is taken only in the pose in which it lands, even where a step makes it on the face. Some have a form that is lower by 0.2 to about 2 eV, so such a step can be far too slow. No step here joins C* to C2*, which can matter. The co-reactant by itself runs on all this cycle's steps, which depend on the precursor's ligands, so its own deposit, and whether growth counts as self-limited, can differ greatly between cycles on one face.", "rates": "Harmonic transition-state theory, on the adsorbates' own modes less a saddle's lowest, with those under 50 cm⁻¹ raised to that, and ideal gases with their full entropy. There's no tunnelling, and equivalent paths count once. Diffusion and a molecule's landing in its adsorbed state are assumed to have no barrier. An atom joins or leaves a solid, with no barrier, as a bare adatom. On a flat face a lone one usually lies well above the solid, so the last ligand may leave more easily at a real step or island. A metal atom can also do so with one of the face's O, as at a kink, and in a further run with one halogen. Either can give etching, which may or may not be real. Where DFT's layers of a compound film's own elements, or of Al or Zn, gather into islands, atoms also pass straight between those and the solids, which can speed etching as well as growth, though a step's values are a lone adatom's. Other atoms first have to leave theirs.", "simulation": "Our own mean-field rate equations, with 15 sites a nm² and nothing fitted to measurements, ran from the clean face for up to 100 cycles. Residues can go on building up for thousands, so even a growth that isn't marked as still changing may later fall, or stop. By-products never return, one with a metal, Si or B but no C or H leaves no faster than its vapour pressure in that functional allows (where it isn't also a reactant, and the calculated solids and 100 Pa of O2 can make it up; RPBE's is often many powers of ten above the others', and can give false etching), and the face keeps its structure. In a cycle, residues stay on top and block the face, and a solid that their chemical potentials favour is only noted. The precursor was also run by itself, on the steps that all its cycles on this face share, and once more with its metal's carbides, nitrides, oxides and phosphides free to grow and one atomic layer of the film within reach. Any carbon of its own can also become graphite, with no barrier, in a third such run, and in no other. In those three its own O, and its N except on a nitride, are crowded as its other fragments are. No other solid has a surface of its own, so the model can miss the growth of an oxide that ends a real window. The cycles ended sooner only where they repeated exactly, or were very slow to integrate. Any others are marked as still changing if their deposit varied by over 5% plus 0.005 atoms a nm² in the last 30, unless they swing. A swing's mean can depend on the time steps. The metal and each calculated compound of the film's two elements can grow, with no barrier to nucleation or to mixing, though a bare metal atom reaches a compound only through its pure solid, and one atomic layer of the earlier film can react in each cycle, or in the whole of a reactant's run by itself. Many windows rest on that depth. Bare foreign adatoms that are under 1e-20 a site name no solid, unless the face also holds islands of them, or bare carbon chains.", "crowding": "A fragment's binding weakens as in DFT's layers of it, or of one with the same two or more atoms other than H, and steeply beyond the densest, which a small cell can make too sharp for a large ligand. Any other, and NH3, is raised by the layer's spreading pressure times its van der Waals footprint, and if it's volatile by at most its binding. Any attraction in DFT's layers is left out, unless single atoms gather into islands. A gas with a calculated vapour pressure counts as volatile above 1e-4 Pa, a sharp switch that can itself start or stop the growth. Only this cycle's own layers lend their curves, so another cycle on this face may crowd the same fragment differently. A molecule that may lie on top of the layer takes almost no room, so one that evaporates slowly can pile up past a layer. A metal complex's saddle is raised as its reactants are, and any other by the mean of its two sides. There are no hydrogen bonds between unlike species, so NH3 and H2O are hindered too much. In 5678 of our rev-vdW-DF2 calculations of a fragment or a saddle in a layer of another, made after this rule was chosen, the mean rise was 0.52 eV, and 0.80 eV by this rule, whose mean error was 0.50 eV (77% of the rises' mean size). 40% of those layers were of O, CO, Cl or F, and 75% on pure metals. A full layer can jam, since a step's products need their whole size in it, which can give a false lack of growth. Growth can be very sensitive to those sizes: making one residue 7% smaller cut one cycle's a hundredfold, and giving fragments that differ only in H their own sizes, in place of one, moved some onsets by over 200 K, in several functionals alike. The model also assumes that H crowds only H, that bare metal atoms crowd only each other, that a co-reactant's own O, N, halogen, Si, B, Al or Zn species crowd only each other (but for O beside a halide or oxide precursor), and that all the rest crowd each other. In DFT's layers those groups do crowd each other. The assumption stands in for a real layer's defects and for reactions on top of it, so the groups' amounts can add up to more than a real face holds. One further run has a single group."}, "checks_against_measurements": ["This model missed our pass mark against published processes (70% of each outcome right, and temperatures within 50 K, better than guessing their median and 75% in order). So did an earlier version, whose cases guided its changes. It ran at its own doses, on flat faces, and is fitted to no case, but wasn't built blind to any. Growth counted, self-limited or not, at any temperature that the paper tried, unless one foreign solid stayed favoured. The figures are rev-vdW-DF2's. Its new cases are too few for a pass. Of 6 processes that grew the metal, it grew it in 3, but all of those are just old cases with one more dose. In 6 that grew an oxide or a nitride, it grew no metal, but nothing else either. For 7 precursors, its temperatures of decomposition were a mean 219 K from the published ones (42% of the absolute temperature; +162 K with its sign), or 120 K (23%; +40 K) if their carbon can become graphite, against 85 K for guessing their median. Many of the published ones are only upper bounds, and one is disputed. On the old cases, which are no test of the changes, it grew the metal in 19 of the 24 that did (RPBE in 4, and rev-vdW-DF2 in 2 if every adsorbate crowds every other), and wrongly in 3 of the 11 that didn't. It was off by 78 K (16%; +58 K) in 18 lowest reported temperatures of growth, against 47 K for guessing, and by 267 K (50%; +255 K) in 8 of decomposition, or 126 K (24%; +37 K) with graphite, against 86 K. Temperatures outside 50 to 650 °C count as those ends, and without graphite 9 of the 15 precursors didn't decompose below 650 °C. Most of the processes that grew the metal burn the ligands of Ru, Rh or Ir, and none confirms the model's growth from a chloride, or of a silicide or an aluminide.", "The model also missed our pass mark on published processes for Co, Cu, Ni, Pt, W and four nitrides, with no silicide or aluminide among them. They were listed beforehand, but the model was then changed after runs on closely related cycles, and a few weren't calculated. In rev-vdW-DF2 it grew the metal in 13 of 15 that did (7 if every adsorbate crowds every other, and 4 in RPBE), though two of those were only a Cu precursor's own decomposition. The count stayed at 13 until more of nitrogen's steps were added, which made it 14, but that came after these results had been seen, so the gain is no test. It grew the metal in just 2 of 12 more that had been set aside as poorer tests. It grew a conducting nitride in 2 of 10 that did, and only from 450 °C. Of 28 that gave an oxide, another nitride or nothing, it wrongly grew the conductor in 11 (4 with that crowding), and nothing in 14. With O₂ or O₃ as the only co-reactant, all 12 processes of Co, Cu, Ni and W really gave oxides, but it gave the metal in 7. It was off by a mean 122 K (23% of the absolute temperature; +89 K with its sign) in 11 lowest reported temperatures of growth, most of all on the nitrides, against 79 K for guessing their median. In 11 temperatures of decomposition, many only bounds and none on Cu or Ni, it was off by 264 K (51%; +264 K), or 135 K (26%; +84 K) with graphite, against 66 K. Those figures count as 650 °C the 2 that didn't grow below that, and the 7 that didn't decompose (1 with graphite).", "Against the tabulated enthalpies of 26 whole reactions of 12 precursors (halides, carbonyls and RuO₄), for each molecule of precursor, the mean absolute error was 1.57 eV (47% of the mean size) in rev-vdW-DF2, 1.59 (47%) in r²SCAN+rVV10, 1.94 (57%) in optB88-vdW and 1.76 (52%) in RPBE. Every one was too far uphill in every method, so the methods' spread doesn't show this error. VASP repeated three of them in all but RPBE, and was a further 0.05 to 0.36 eV uphill (2% to 13% of the error). In rev-vdW-DF2, 93 differences between them of over 0.3 eV (5.1 on average) were 15% off, and 95% had the right sign. So rev-vdW-DF2 missed our pass mark (0.5 eV and 15%). For 3 that burn two precursors' ligands, the mean absolute error was 5.53 eV (8.9% of the mean size) in rev-vdW-DF2, 4.46 (7.1%) in r²SCAN+rVV10, 5.67 (9.1%) in optB88-vdW and 4.88 (7.8%) in RPBE. So rev-vdW-DF2 missed our pass mark (the same).", "Against 15 barriers of small molecules on Ru, Rh, Ir and NiAl, derived from measurements (three are those of functionals that match molecular beams, one of them RPBE), the mean absolute error was 0.41 eV (46% of the mean size) in rev-vdW-DF2, 0.50 (55%) in r²SCAN+rVV10, 0.35 (39%) in optB88-vdW and 0.16 (18%) in RPBE. On average rev-vdW-DF2 put the 7 from the gas 0.56 eV (77%) too low, the 5 splittings on the surface 0.29 eV (31%) too low and the 3 recombinations 0.28 eV (22%) too high. In rev-vdW-DF2, 29 differences between them of over 0.2 eV (0.87 on average) were 58% off, and 86% had the right sign. So rev-vdW-DF2 missed our pass mark (0.2 eV and 25%, with differences under 50% off and 85% right in sign). RPBE met it. Trends between faces are barely tested. No measured case had a halogen, a precursor or a large ligand, or was on Mo or a silicide.", "Against 9 binding energies of H, O and small molecules on Ru, Rh and Ir, derived from measurements, the mean absolute error was 0.33 eV (29% of the mean size) in rev-vdW-DF2, 0.49 (43%) in r²SCAN+rVV10, 0.33 (29%) in optB88-vdW and 0.29 (25%) in RPBE. In rev-vdW-DF2, all of them were too strong. RPBE's error is mostly that of NH₃ and two alkanes, which it binds too weakly or not at all. In rev-vdW-DF2, 7 differences between them of over 0.2 eV (0.61 on average) were 25% off, and 100% had the right sign. So rev-vdW-DF2 missed our pass mark (0.2 eV and 25%, with differences under 50% off and 85% right in sign). Trends between faces are barely tested. No measured case had a halogen, a precursor or a large ligand, or was on Mo or a compound."], "this_network": {"fragments": 35, "steps": {"with a saddle": 50, "with no saddle on their lowest proposed path": 1, "with an estimated top": 2, "dropped, since a fragment of theirs falls apart by itself": 1}, "layers": 10}, "how_steps_are_given": "Each functional's list is the reaction energy and the barrier (electronic, in eV), and log10 of the rate constant per second at 200, 300 and 400 °C. All are for the bare face, and count from reactants that lie apart, so crowding changes them. A rate is the constant times each reactant's coverage, and a landing's is for one site at its dose's pressure. The bonds and the prefactor are rev-vdW-DF2's, and the prefactor goes with the electronic barrier at 300 °C. The lists of fastest steps rank only scissions, chosen transfers and desorption, and not additions or most other reverse steps, which may be faster.", "cycle": {"simulation": "rev-vdW-DF2's at 100 °C", "outcome": "unlimited growth, off the film's composition, with solid C favoured", "its last cycle's balance for each Cu atom, to two figures, without traces but with side reactions, which an endless supply of gas can make huge": "0.96 Al(CH3)3(g) + 0.33 [CuI]3(g) → Cu(s) + 0.99 Al(CH3)2I(g) + 0.99 CH3(g)", "doubt": "For its gases to leave at 100 °C, the model's crowding has to weaken their binding: CH3's by at least 1.1 eV. On a real face they may stay, or react in another way.", "route": "One closed route along that cycle's net flows, for one unit of Cu. Others run beside it, so its net reaction needn't be the balance.", "net": {"reaction": "Al(CH3)3(g) + 1/3 [CuI]3(g) → Cu(s) + Al(CH3)2I(g) + CH3(g)", "electronic energy, and free energy at 200, 300 and 400 °C with each gas at 1 bar, in eV": {"rev-vdW-DF2": [0.82, 0.35, 0.26, 0.18], "r²SCAN+rVV10": [0.52, 0.04, -0.05, -0.13], "optB88-vdW": [0.82, 0.35, 0.26, 0.18], "RPBE": [0.97, 0.5, 0.41, 0.33]}, "agreement": "The functionals disagree on the sign at 300 °C, where they differ by up to 0.46 eV, or 188% of its mean size.", "by_other_methods": {"about": "Enthalpy at 298 K, partly from measurement. The gases and the solid's free atoms are in each method, in Gaussians, with rev-vdW-DF2's vibrations. The atoms condense by their elements' measured enthalpies of sublimation (CRC Handbook, 2000), and a compound forms from its elements in rev-vdW-DF2. It has no spin–orbit coupling, whose lowering of a heavy atom would put deposition further downhill. No rate or simulation uses it. Against the tabulated enthalpies of 12 reductions of gaseous halides and oxides by H₂, the mean absolute error was 0.46 eV (20% of the mean size) in ωB97M-V, 0.55 (23%) in ωB97M(2) and 0.35 (15%) in CCSD(T). So ωB97M-V missed our pass mark (0.5 eV and 15%). On the 26 reactions by which the slabs' methods were checked, the mean absolute error was 0.72 eV (21% of the mean size) in ωB97M-V, 0.85 (25%) in ωB97M(2) and 0.32 (9.4%) in CCSD(T). On the 3 that burn ligands, the mean absolute error was 1.68 eV (2.7% of the mean size) in ωB97M-V, 1.68 (2.7%) in ωB97M(2) and 0.32 (2.1%) in CCSD(T) (on the 1 that gave a value). No scored case had Rh or Ir.", "enthalpy_at_25_°C_eV": {"CCSD(T)": 1.08, "ωB97M-V": 0.96, "ωB97M(2)": 1.17}}}, "doses": [{"dose": "[CuI]3", "sum": "1/3 [CuI]3(g) + CH3* → Cu(s) + CH3(g) + I*", "steps": [{"step": "[CuI]3(g) → 3 CuI*", "times": "1/3", "rev-vdW-DF2": [-4.62, 0.0, 3.5, 3.5, 3.5], "r²SCAN+rVV10": [-4.85, 0.0, 3.5, 3.5, 3.4], "optB88-vdW": [-4.72, 0.0, 3.5, 3.5, 3.4], "RPBE": [-3.12, 0.0, 3.5, 3.5, 3.5]}, {"step": "CuI* → Cu* + I*", "rev-vdW-DF2": [0.29, 0.41, 7.8, 8.6, 9.1], "r²SCAN+rVV10": [0.51, 5.7, 6.8, 7.6], "optB88-vdW": [0.23, 0.36, 8.4, 9.1, 9.5], "RPBE": [0.33, 0.45, 7.4, 8.3, 8.8], "bonds_at_the_saddle": "Cu–I 4.05 Å", "log10_prefactor": 12.2}, {"step": "CH3* → CH3(g)", "rev-vdW-DF2": [2.46, 2.46, -9.4, -5.0, -2.0], "r²SCAN+rVV10": [2.31, 2.31, -7.8, -3.7, -0.9], "optB88-vdW": [2.5, 2.5, -9.7, -5.3, -2.2], "RPBE": [2.09, 2.09, -5.4, -1.8, 0.8], "log10_prefactor": 16.6}, {"step": "Cu* → Cu(s)", "reaction_energy_eV": {"rev-vdW-DF2": -0.56, "r²SCAN+rVV10": -0.84, "optB88-vdW": -0.5, "RPBE": -0.47}}]}, {"dose": "Al(CH3)3", "sum": "Al(CH3)3(g) + I* → Al(CH3)2I(g) + CH3*", "steps": [{"step": "Al(CH3)3(g) → Al(CH3)3*", "rev-vdW-DF2": [-1.25, 0.0, 5.0, 4.9, 4.9], "r²SCAN+rVV10": [-1.51, 0.0, 5.0, 4.9, 4.9], "optB88-vdW": [-1.26, 0.0, 5.0, 4.9, 4.9], "RPBE": [-0.37, 0.0, 2.8, 2.4, 2.1]}, {"step": "Al(CH3)3* + I* → Al(CH3)3I*", "note": "Its top isn't a converged saddle, but is held where a learned potential's was.", "rev-vdW-DF2": [0.44, 0.84, 5.1, 6.7, 7.8], "r²SCAN+rVV10": [0.52, 1.0, 3.4, 5.3, 6.6], "optB88-vdW": [0.38, 0.74, 6.2, 7.6, 8.5], "RPBE": [0.25, 0.66, 7.1, 8.3, 9.2], "log10_prefactor": 14.1}, {"step": "Al(CH3)3I* → Al(CH3)2I* + CH3*", "rev-vdW-DF2": [-0.76, 0.36, 9.6, 10.2, 10.7], "r²SCAN+rVV10": [-0.75, 0.46, 8.5, 9.3, 9.9], "optB88-vdW": [-0.75, 0.33, 9.9, 10.5, 10.9], "RPBE": [-0.6, 0.29, 10.3, 10.8, 11.2], "bonds_at_the_saddle": "Al–C 3.56 Å", "log10_prefactor": 13.4}, {"step": "Al(CH3)2I* → Al(CH3)2I(g)", "rev-vdW-DF2": [1.74, 1.74, 0.4, 3.5, 5.6], "r²SCAN+rVV10": [1.89, 1.89, -1.2, 2.1, 4.4], "optB88-vdW": [1.8, 1.8, -0.2, 3.0, 5.2], "RPBE": [0.77, 0.77, 10.7, 12.0, 12.8], "log10_prefactor": 18.8}]}]}, "competing_reactions": {"fastest_steps_of_each_reactant_and_ligand": {"CuI*": [{"step": "CuI* → Cu* + I*", "values": "as above"}, {"step": "CuI* + Al* → AlI* + Cu*", "rev-vdW-DF2": [0.44, 6.0, 7.1, 7.9], "r²SCAN+rVV10": [0.59, 0.8, 4.0, 5.5, 6.5], "optB88-vdW": [0.41, 6.0, 7.1, 7.9], "RPBE": [0.47, 0.69, 5.1, 6.4, 7.3], "bonds_at_the_saddle": "Cu–I 3.56 Å, I–Al 3.33 Å", "log10_prefactor": 12.5}, {"step": "Al(CH3)2* + CuI* → Al(CH3)2I* + Cu*", "rev-vdW-DF2": [0.25, 0.72, 5.1, 6.4, 7.4], "r²SCAN+rVV10": [0.4, 0.83, 3.9, 5.4, 6.5], "optB88-vdW": [0.19, 0.69, 5.4, 6.7, 7.6], "RPBE": [0.27, 0.74, 4.8, 6.2, 7.2], "bonds_at_the_saddle": "Cu–I 3.23 Å, Al–I 3.86 Å", "log10_prefactor": 12.8}, {"step": "CuI* → CuI(g)", "rev-vdW-DF2": [3.3, 3.3, -18.4, -12.4, -8.3], "r²SCAN+rVV10": [3.64, 3.64, -22.0, -15.4, -10.8], "optB88-vdW": [3.33, 3.33, -18.7, -12.7, -8.5], "RPBE": [2.58, 2.58, -10.8, -6.1, -2.9], "log10_prefactor": 16.6}], "Al(CH3)3*": [{"step": "Al(CH3)3* → Al(CH3)2* + CH3*", "rev-vdW-DF2": [-0.28, 0.05, 12.3, 12.4, 12.4], "r²SCAN+rVV10": [-0.12, 0.11, 11.6, 11.9, 12.0], "optB88-vdW": [-0.32, 0.03, 12.5, 12.6, 12.6], "RPBE": [-0.28, 0.04, 12.4, 12.5, 12.6], "bonds_at_the_saddle": "Al–C 2.78 Å", "log10_prefactor": 12.8}, {"step": "Al(CH3)3* → Al(CH3)3(g)", "rev-vdW-DF2": [1.25, 1.25, 5.7, 7.9, 9.4], "r²SCAN+rVV10": [1.51, 1.51, 2.9, 5.6, 7.4], "optB88-vdW": [1.26, 1.26, 5.6, 7.8, 9.3], "RPBE": [0.37, 0.37, 13.0, 13.1, 13.1], "log10_prefactor": 18.9}, {"step": "Al(CH3)3* + CuI* → Al(CH3)3I* + Cu*", "note": "In DFT further bonds parted beyond its top.", "rev-vdW-DF2": [0.74, -0.6, 1.5, 2.9], "r²SCAN+rVV10": [1.03, 1.16, -1.2, 1.0, 2.5], "optB88-vdW": [1.16, -1.1, 1.0, 2.5], "RPBE": [0.58, 1.53, -5.0, -2.2, -0.2], "bonds_at_the_saddle": "Cu–I 4.05 Å, Al–I 3.05 Å", "log10_prefactor": 11.2}], "CH3*": [{"step": "CH3* → CH2* + H*", "rev-vdW-DF2": [0.47, 1.75, -4.9, -2.0, 0.1], "r²SCAN+rVV10": [0.65, 1.89, -6.4, -3.1, -0.9], "optB88-vdW": [0.37, 1.79, -5.3, -2.3, -0.1], "RPBE": [1.88, -6.2, -3.0, -0.8], "bonds_at_the_saddle": "C–H 1.62 Å", "log10_prefactor": 13.5}, {"step": "CH3* → CH3(g)", "values": "as above"}]}, "the_precursor_alone": {"about": "One dose and purge of the precursor on the clean face at 400 °C, in rev-vdW-DF2's simulation.", "gases_given_off_less_taken_up_per_nm2": {"I2(g)": 66000, "[CuI]3(g)": -44000, "[CuI]4(g)": -28, "I(g)": 12, "AlI3(g)": 7.2, "[CuI]2(g)": -0.34, "CuI(g)": -0.19}, "left_on_each_nm2": {"Cu*": 8.2, "I*": 5.5, "AlI3*": 0.26, "CuI*": 0.11}, "doubt": "For its gases to leave at 400 °C, the model's crowding has to weaken their binding: I2's by at least 1.6 eV and I's by at least 1.0 eV. On a real face they may stay, or react in another way.", "one_of_its_routes": "[CuI]3(g) → 3 Cu(s) + 3/2 I2(g)", "steps": [{"step": "[CuI]3(g) → 3 CuI*", "values": "as above"}, {"step": "CuI* → Cu* + I*", "times": "3", "values": "as above"}, {"step": "2 I* → I2(g)", "times": "3/2", "note": "No minimum was found for I2*, whose pieces stand for it.", "rev-vdW-DF2": [3.84, 3.84, -25.0, -18.0, -13.1], "r²SCAN+rVV10": [4.01, 4.01, -26.8, -19.5, -14.4], "optB88-vdW": [3.96, 3.96, -26.3, -19.1, -14.1], "RPBE": [3.15, 3.15, -17.7, -12.0, -8.0], "log10_prefactor": 15.8}, {"step": "Cu* → Cu(s)", "times": "3", "values": "as above"}]}, "by_thermodynamics": {"about": "Each reactant's most favourable overall reaction by itself or with the film, whatever its rate, among the calculated solids and this network's gases, by rev-vdW-DF2's free energy at 300 °C.", "[CuI]3": {"reaction": "21/5 CuAl(s) + [CuI]3(g) → 4/5 Cu9Al4(s) + AlI3(s)", "electronic energy, and free energy at 200, 300 and 400 °C with each gas at 1 bar, in eV": {"rev-vdW-DF2": [-3.82, -2.83, -2.64, -2.46], "r²SCAN+rVV10": [-4.36, -3.38, -3.19, -3.01], "optB88-vdW": [-3.97, -2.98, -2.79, -2.61], "RPBE": [-1.96, -0.97, -0.78, -0.6]}, "agreement": "The functionals agree on the sign at 300 °C, where they differ by up to 2.41 eV, or 103% of its mean size."}, "Al(CH3)3": {"reaction": "Al(CH3)3(g) → 1/4 Al4C3(s) + 9/4 CH4(g)", "electronic energy, and free energy at 200, 300 and 400 °C with each gas at 1 bar, in eV": {"rev-vdW-DF2": [-1.58, -1.92, -1.98, -2.05], "r²SCAN+rVV10": [-1.71, -2.04, -2.11, -2.17], "optB88-vdW": [-1.54, -1.87, -1.94, -2.01], "RPBE": [-1.28, -1.62, -1.69, -1.75]}, "agreement": "The functionals agree on the sign at 300 °C, where they differ by up to 0.42 eV, or 22% of its mean size."}}, "decomposition_in_the_gas": {"method": "Single points in Gaussian bases in our DFT code, on PBE0-D3(BJ) structures, for the single steps that a search with the learned potential OrbMol-v2 found likeliest. Saddles have transition-state theory's rates, and bonds that break without one a ceiling, from rejoining at every collision. The rates are for 10 Pa of the vapour in 100 Pa of N2, and are forward ones alone, so less is lost where the products rejoin. Surfaces, chains and routes of several steps aren't counted, and can be far faster. Against 5 measured rates of silanes' and aluminium alkyls' eliminations at high pressure, the rates were off by a mean factor of 18.1 in ωB97M-V, 19.8 in PBE0-D3(BJ) and 86.0 in r²SCAN-D4. As free-energy barriers, in ωB97M-V, 8 differences between them of over 0.2 eV (0.68 on average) were 29% off, and 100% had the right sign. So ωB97M-V missed our pass mark (tenfold, with differences under 50% off and 85% right in sign). No transition metal's rate was checked, nor the slowing at low pressure. These rates aren't in the simulation.", "[CuI]3": {"fastest_at_400_°C": "CuI → Cu + I", "doubts": ["These are the rates of the route through single CuI alone, and neither the vapour's rate nor a ceiling on it: at 300 °C it's mostly oligomers, which may decompose far faster by themselves."], "log10 of the calculated channels' forward rate per second at 200, 300 and 400 °C": {"ωB97M-V": [-33.1, -24.8, -18.9], "PBE0-D3(BJ)": [-33.4, -25.0, -19.1], "r²SCAN-D4": [-36.4, -27.5, -21.3], "ωB97M(2)": [-36.5, -27.6, -21.3]}, "notes_on_the_results": {"doubts": ["The splitting of Cu2I2 or Cu3I3 or Cu4I4 isn't counted as decomposition. In ωB97M-V, under 0.1% of the formula units in 10 Pa are single CuI at 100 °C, and under 0.1% at 400 °C. The total lacks their reactions with each other, and the oligomers' own channels."]}}, "Al(CH3)3": {"fastest_at_400_°C": "Al(CH3)3 → Al(CH3)2 + CH3", "log10 of a ceiling on the calculated channels' forward rate per second at 200, 300 and 400 °C": {"ωB97M-V": [-21.6, -14.8, -9.9], "PBE0-D3(BJ)": [-18.9, -12.6, -8.1], "r²SCAN-D4": [-17.6, -11.4, -7.1], "ωB97M(2)": [-21.1, -14.3, -9.6], "CCSD(T)": [-20.3, -13.7, -9.0]}}}}, "simulated_growth": {"about": "Simulated every 25 °C. Growth is the metal's atoms a nm² in the last cycle, and counts from 0.15. It's unlimited, as in chemical vapour deposition, if it's over 30 or if a dose of the precursor by itself still deposits over a quarter as much after 200 to 1,900 s of it, on the shared steps, which lack any traps or routes that this cycle's add. That deposit may then still be changing, by tenfold or more. What one reactant deposits otherwise is named at about that share, and etching is a net loss of the metal. Such rates assume an endless supply of gas. Self-limited growth needn't be saturated, since the cycle may clear the residues that stop a reactant by itself. A window is where growth is self-limited, the metal's share of the deposit is within 9 at.% of the film's, the precursor doesn't go on depositing with its residues, and no foreign solid is named. One is named only if it's favoured at the end of every dose (in unlimited growth, of the precursor's), among the elements and the incomplete set of compounds, nearly all binary, that were calculated. The face also has to hold over one atom a nm² of each of its foreign elements, even if only in whole ligands, so a solid may be favoured within a window too. Of several, the one that gains most for each of its atoms is named, though another may be more stable. All four functionals put every checked deposition from a halide, a carbonyl or RuO4 too far uphill, by about half of its enthalpy's mean size, so a lack of growth, or etching, may be false even where they agree.", "doubt": "For this halide the functionals may err downhill. rev-vdW-DF2's enthalpy of 1/4 [CuI]4(g) → Cu(s) + 1/2 I2(g) at 25 °C is 0.16 eV, 62% under ωB97M-V's 0.42 (which uses the metal's measured sublimation), and optB88-vdW's is near it. So their growth, above all by the precursor alone, may be false or begin too cold. Any metal from the precursor by itself grows at this compound face's rates, though it would soon cover the face, so such growth may be false. In rev-vdW-DF2 CuI's dose is over 10,000 times its vapour pressure at 50 to 175 °C, so it would probably just condense there. The model doesn't let it, so any growth there may be false. Near or below the simulated amounts of CH3* and C*, DFT's layers rebuild the face or react, so their saturation is unsure, and a real face may go on reacting.", "rev-vdW-DF2": {"outcomes": {"50 to 75 °C": "no growth of CuAl", "100 to 125 °C": "unlimited growth, off the film's composition, with solid C favoured", "150 to 175 °C": "unlimited growth, off the film's composition", "200 to 650 °C": "unlimited growth, off the film's composition, with solid C favoured"}, "°C": [100, 150, 200, 250, 300, 350, 400], "Cu in a cycle": [0.44, 23, 170, 830, 4400, 31000, 83000], "Al in a cycle": [0, 0, 0, 0.043, 4.4, 45, 320], "Cu from the precursor alone": [1.3, 28, 330, 2400, 12000, 44000, 130000], "atoms from Al(CH3)3 alone, in one dose after a long exposure of the clean face": [0, 0, 0, 0, 0.29, 3.1, 24], "still_changing_in_the_last_cycle": "200 to 225 °C", "at_75_°C_where_the_cycles_give_no_growth": {"left_on_each_nm2": {"Cu*": 8.1, "CH3*": 8.1, "Al(CH3)3I*": 1.1}, "most_limiting_step": "CH3* → CH3(g), in the dose and purge of [CuI]3. Its barrier on the bare face is 2.46 eV. Made ten times faster both ways, it raises the growth a few cycles later from 0.053 to 0.31, the most of 4 tried that pile up no residue. Over the last 20 of 200 more cycles the mean growth is 0.31 with that haste, and 0.05 without."}}, "r²SCAN+rVV10": {"outcomes": {"50 to 125 °C": "self-limited growth, off the film's composition", "150 to 200 °C": "unlimited growth, off the film's composition, with solid CuI favoured", "225 to 450 °C": "unlimited growth, off the film's composition", "475 to 600 °C": "unlimited growth, off the film's composition, with solid C favoured", "625 °C": "unlimited growth, with solid C favoured", "650 °C": "unlimited growth, with solid C favoured; the co-reactant by itself, from the clean face, goes on depositing its own metal"}, "°C": [100, 150, 200, 250, 300, 350, 400], "Cu in a cycle": [7.9, 10, 51, 400, 2400, 11000, 40000], "Al in a cycle": [0.11, 0.0059, 0.0078, 14, 170, 1200, 6500], "Cu from the precursor alone": [0.1, 2.9, 44, 410, 2500, 11000, 42000], "atoms from Al(CH3)3 alone, in one dose after a long exposure of the clean face": [0, 0, 0, 0.043, 0.8, 9.1, 72]}, "optB88-vdW": {"outcomes": {"50 to 75 °C": "no growth of CuAl", "100 to 150 °C": "unlimited growth, off the film's composition, with solid C favoured", "175 °C": "unlimited growth, off the film's composition, with solid CuI favoured", "200 to 650 °C": "unlimited growth, off the film's composition, with solid C favoured"}, "°C": [100, 150, 200, 250, 300, 350, 400], "Cu in a cycle": [0.23, 10, 110, 65, 620, 6000, 18000], "Al in a cycle": [0, 0, 0, 0.073, 2.5, 26, 190], "Cu from the precursor alone": [0.46, 11, 140, 1100, 6000, 23000, 67000], "atoms from Al(CH3)3 alone, in one dose after a long exposure of the clean face": [0, 0, 0, 0, 0.092, 1.1, 9.2], "still_changing_in_the_last_cycle": "200 to 250 °C", "at_75_°C_where_the_cycles_give_no_growth": {"left_on_each_nm2": {"Cu*": 8.1, "CH3*": 8.1, "Al(CH3)3I*": 2.3, "Al(CH3)I2*": 0.079}, "most_limiting_step": "CH3* → CH3(g), in the dose and purge of [CuI]3. Its barrier on the bare face is 2.50 eV. Made ten times faster both ways, it raises the growth a few cycles later from 0.027 to 0.15, the most of 3 tried that pile up no residue. Over the last 20 of 200 more cycles the mean growth is 0.15 with that haste, and 0.026 without."}}, "RPBE": {"outcomes": {"50 °C": "no growth of CuAl", "75 to 250 °C": "self-limited growth, off the film's composition", "275 to 350 °C": "self-limited growth, off the film's composition, with solid C favoured; a dose converts or removes nearly all of the main solid within reach, so the amounts may depend on that assumed depth", "375 to 400 °C": "unlimited growth, with solid C favoured; a dose converts or removes nearly all of the main solid within reach, so the amounts may depend on that assumed depth; the co-reactant by itself, from the clean face, goes on depositing its own metal", "425 to 550 °C": "unlimited growth, off the film's composition, with solid C favoured; a dose converts or removes nearly all of the main solid within reach, so the amounts may depend on that assumed depth; the co-reactant by itself, from the clean face, goes on depositing its own metal", "575 to 625 °C": "unlimited growth, off the film's composition, with solid C favoured; the co-reactant by itself, from the clean face, goes on depositing its own metal", "650 °C": "unlimited growth, with solid C favoured; the co-reactant by itself, from the clean face, goes on depositing its own metal"}, "°C": [100, 150, 200, 250, 300, 350, 400], "Cu in a cycle": [1.5, 4.1, 4.1, 7.4, 18, 27, 54], "Al in a cycle": [0, 0, 0.037, 1.0, 7.8, 18, 70], "Cu from the precursor alone": [0, 0.0066, 0.061, 0.38, 1.6, 5.8, 17], "atoms from Al(CH3)3 alone, in one dose after a long exposure of the clean face": [0, 0, 0, 0.014, 0.28, 3.4, 29], "still_changing_in_the_last_cycle": "50 °C", "earlier_cycles_that_did_grow_where_the_last_doesn't,_if_ten_or_more": {"50 °C": 14}, "at_50_°C_where_the_cycles_give_no_growth": {"left_on_each_nm2": {"Cu*": 8.2, "CH3*": 5.7}, "most_limiting_step": "CH3* → CH3(g), in the dose and purge of [CuI]3. Its barrier on the bare face is 2.09 eV. Made ten times faster both ways, it raises the growth a few cycles later from 0.067 to 0.34, the most of 4 tried that pile up no residue. Over the last 20 of 200 more cycles the mean growth is 0.34 with that haste, and 0.067 without."}}, "rev-vdW-DF2, if every adsorbate crowds every other": {"50 °C": "no growth of CuAl", "75 °C": "unlimited growth, off the film's composition, with solid CuI favoured", "100 to 225 °C": "unlimited growth, off the film's composition", "250 to 350 °C": "unlimited growth, off the film's composition, with solid C favoured", "375 to 600 °C": "unlimited growth, off the film's composition", "625 to 650 °C": "unlimited growth, off the film's composition, with solid C favoured"}, "rev-vdW-DF2, if a metal atom can join or leave the film with one halogen, as at a kink": {"50 to 75 °C": "no growth of CuAl", "100 to 125 °C": "unlimited growth, off the film's composition, with solid C favoured", "150 to 175 °C": "unlimited growth, off the film's composition", "200 to 650 °C": "unlimited growth, off the film's composition, with solid C favoured"}}, "one_simulated_cycle": {"about": "Cycle 100 of rev-vdW-DF2's simulation at 100 °C, on each nm². Only the largest amounts are given.", "doses": [{"dose": "[CuI]3", "gases_given_off_less_taken_up": {"CH3(g)": 0.44, "[CuI]3(g)": -0.15}, "left_after_its_purge": {"Cu*": 8.1, "CH3*": 7.6, "I*": 0.45}, "change_in_solids": {"Cu(s)": 0.44}}, {"dose": "Al(CH3)3", "gases_given_off_less_taken_up": {"Al(CH3)2I(g)": 0.44, "Al(CH3)3(g)": -0.43, "[Al(CH3)3]2(g)": -0.0067}, "left_after_its_purge": {"Cu*": 8.1, "CH3*": 8.1}, "change_in_solids": {}}]}, "simulated_window_up_to_400_°C": {"rev-vdW-DF2": "none", "r²SCAN+rVV10": "none", "optB88-vdW": "none", "RPBE": "none", "agreement": "No functional has one.", "rev-vdW-DF2, if every adsorbate crowds every other": "none", "rev-vdW-DF2, if a metal atom can join or leave the film with one halogen, as at a kink": "none", "self-limited growth, without the window's other conditions": {"rev-vdW-DF2": "none", "r²SCAN+rVV10": "50 to 125 °C", "optB88-vdW": "none", "RPBE": "75 to 350 °C"}}}